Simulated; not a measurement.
{"formula": "Li2CdI4", "space_group": "I-4", "property": "lattice thermal conductivity", "of": {"temperature_K": 300}, "method": {"name": "the phonons' Boltzmann equation with three-phonon, four-phonon and isotope scattering, and wave-like tunnelling between branches, on forces from r²SCAN+rVV10", "program": "The DFT code, phono3py 4.13 and FourPhonon 1.3, with our own scripts for the force constants", "known_error": "In our tests near 300 K, some in PBEsol, crystals that were too anharmonic for this method or had imaginary modes came out at 0.3 to 4 times the measured value."}, "notes": ["The crystal is taken as perfectly ordered, and any mixing of its elements on one kind of site, as in a solid solution, would usually lower the conductivity, and greatly if their masses differ widely.", "Wavevectors q are in the reciprocal axes of the conventional cell.", "The values leave out spin–orbit coupling.", "The remaining notes are on the crystal's structure and ground state.", "The gap of a halide in r²SCAN+rVV10 is typically 25 to 35% too narrow, by our tests.", "With spin–orbit coupling a gap in r²SCAN+rVV10 is usually too narrow, so it needn't be nearer the real one than the gap without."], "caution": "Some of these results are doubtful; see the notes after them.", "values": {"conductivity_W_per_m_K": null}, "structure": {"cell": {"a": 6.277, "c": 12.663}, "sites": [["Li", "2a", 0, 0, 0], ["Li", "2c", 0, 0.5, 0.25], ["Cd", "2b", 0, 0, 0.5], ["I", "8g", 0.2365, 0.2555, 0.8683]], "relaxed_in": "r²SCAN+rVV10", "starting_structure": "a calculated one from the Open Quantum Materials Database"}, "ground_state": {"method": "r²SCAN+rVV10", "program": "dft", "energy_above_hull_meV_per_atom": 18, "magnetic_order": "none"}, "notes_on_the_results": {"notes": ["The conductivity isn't settled, since in displacements as large as thermal motion's at 300 K the cubic forces are 30.2% of the harmonic ones, and we trust force constants of the lattice at rest only up to 30%. Its phonons' widths are on average 3.7% of their frequencies. The fitted force constants give no imaginary phonon.", "The solution itself came to 0.76 W/(m K), as a mean over directions. That and the figures below may be far off, and count as no values. In our tests, crystals that were too anharmonic mostly came out at 0.4 to 0.9 times their measured conductivities, but CuI at 4 times. The force constants were fitted to the forces in 206 randomly displaced supercells, with Born charges found by perturbation theory with r²SCAN.", "By direction, the solution came to 0.81 W/(m K) in the plane of a and b, and 0.65 along c.", "The heat capacity is 1.10 MJ/(m³ K). In displacements as large as classical thermal motion's, the cubic forces are 30% of the harmonic ones. The strongest bonds set that figure, which says little of a loosely held atom. Over all the modes, most of which carry little heat, the phonons' widths are on average 3.7% of their frequencies, and would be 2.1% without four-phonon scattering. Four-phonon collisions make 24% of the scattering of those that carry the heat.", "Half of the heat is carried by phonons below 23 cm⁻¹, and nine tenths below 46, in a spectrum that reaches 322 and whose widest gap runs from 154 to 259. Half is carried by free paths of over 15 nm, in modes that hold 2.1% of the heat capacity. Half is carried by phonons that are faster than 1.2 km/s, and half by those that live longer than 11 ps. These medians follow whichever modes still carry the heat, so more scattering can raise them.", "By frequency, in steps of 10 cm⁻¹ from zero, the shares of the heat are 9, 31, 32, 12, 9 and 4%, with 3% above 60. By branch, counted from the lowest at each wavevector, the first 6 carry 28, 30, 20, 3, 3 and 4%, and the other 15 together 12%.", "These are the 8 modes with the largest shares of the heat on this mesh of 1,210 wavevectors, each with its number of equivalent wavevectors, its frequency, speed and lifetime, and their joint share: branch 3 at q = (1/11, 0, 0), ×4, 10 cm⁻¹, 2.1 km/s, 37 ps, 2.4%; branch 3 at q = (1/11, 0, 1/5), ×8, 16 cm⁻¹, 2.2 km/s, 18 ps, 2.2%; branch 2 at q = (1/11, 0, 1/5), ×8, 11 cm⁻¹, 1.6 km/s, 31 ps, 2.0%; branch 2 at q = (1/11, 0, 0), ×4, 7 cm⁻¹, 1.4 km/s, 64 ps, 1.9%; branch 1 at q = (1/11, 0, 0), ×4, 6 cm⁻¹, 1.3 km/s, 64 ps, 1.7%; branch 3 at q = (1/11, 1/11, 1/5), ×8, 22 cm⁻¹, 2.3 km/s, 13 ps, 1.6%; branch 3 at q = (1/11, 1/11, 0), ×4, 16 cm⁻¹, 2.3 km/s, 19 ps, 1.3%; branch 3 at q = (0, 0, 1/5), ×2, 11 cm⁻¹, 2.0 km/s, 34 ps, 1.2%. The modes nearest Γ also stand for the longer waves that the mesh misses, so their shares, and those of the lowest frequencies, depend on the mesh. The four-phonon rates are sampled at random, so the lifetime and share of a mode that is scattered mostly that way can be far off.", "It would be 37% higher without four-phonon scattering, the same with one isotope of each element, and 2% lower by relaxation times, which treat every collision as resisting the flow. Tunnelling between modes gives 10% of it, or 0.08 W/(m K), which is left out of the shares of the heat above. Our own correction for the longest sound waves, which phono3py's mesh samples poorly, gives 7% of the conductivity. In grains of 100 nm, whose walls scatter every phonon, it is 0.64 W/(m K), or 84% as much. That includes 0.08 W/(m K) of tunnelling, which was calculated again with the walls' scattering added to the modes' widths. Of the heat in those grains, tunnelling aside, half is carried below 24 cm⁻¹ and nine tenths below 48, and the lowest three branches carry 75%. With tunnelling, the conductivity within such a grain is 0.69 W/(m K) along a, 0.69 along b and 0.54 along c. Tunnelling isn't calculated again for the mean values without four-phonon scattering and with one isotope of each element, but is held at 0.08 W/(m K).", "By the fitted force constants, the lowest optical mode at Γ is 39 cm⁻¹, moving the atoms mostly perpendicular to c, with 82% of its kinetic energy on I and 16% on Cd; and the lowest mode of the waves that double the cell, at q = (1/2, 1/2, 0), is 24 cm⁻¹, moving the atoms mostly perpendicular to c, with 65% of its kinetic energy on I and 33% on Cd. Under 40 cm⁻¹ the fit can be off by tens of cm⁻¹, and can hide a weak instability. A mode can be low because its atoms are heavy, so these shares needn't show which atom is held most loosely.", "A separate calculation of its harmonic spectrum, by frozen waves, found no imaginary mode at its own wavevectors."]}, "run_times": {"this_property": ["Drawing of randomly displaced supercells: 2 s on 4 vCPUs (AMD EPYC).", "r²SCAN+rVV10 single point, 36 runs: from 7 s (35 atoms, 4 k-points) to 23 s (35 atoms, 9 k-points) on 16 vCPUs (Intel Xeon), summing to 7.2 min.", "r²SCAN+rVV10 single point, 174 runs: from 10 s (21 atoms, 2 k-points) to 37 s (28 atoms, 4 k-points) on 4 vCPUs (Intel Xeon), summing to 61 min.", "r²SCAN DFPT permittivity and Born charges with their ground state (7 atoms, 36 k-points, further k-points of its own for the field's response): 38 s on 4 vCPUs (Intel Xeon).", "phono3py and FourPhonon, phonon Boltzmann transport with three-phonon scattering and randomly sampled four-phonon processes, after a fit of force constants to given forces (7 atoms, 1,210 three-phonon q-points): 3.7 min on 16 vCPUs (AMD EPYC).", "Together these used 7.0 vCPU-hours."]}}